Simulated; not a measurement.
{"formula": "Cs2Sr3I8", "space_group": "C2/m", "property": "band gap", "method": {"name": "HSE06, without phonons or spin–orbit coupling, but for the values that name the coupling", "program": "dft"}, "notes": ["The change that spin–orbit coupling makes to the gap is from HSE06 made self-consistent with it.", "Coordinates of k are in the reciprocal axes of the conventional cell."], "structure": {"cell": {"a": 18.334, "b": 9.583, "c": 8.33, "beta": 107.9}, "sites": [["Cs", "4i", 0.2623, 0, 0.8312], ["Sr", "2a", 0, 0, 0], ["Sr", "4h", 0, 0.2588, 0.5], ["I", "4i", 0.1029, 0, 0.403], ["I", "4i", 0.3827, 0, 0.5383], ["I", "8j", 0.1038, 0.2364, 0.8959]], "relaxed_in": "r²SCAN+rVV10", "starting_structure": "a calculated one from the Alexandria database"}, "values": {"band_gap_eV": 5.02, "gap_type": "indirect", "valence_top_at": "zone-boundary point k = (0.5, 0.5, −0.5)", "conduction_bottom_at": "Γ", "least_direct_gap_eV": 5.08, "least_direct_gap_at": "Γ", "band_gap_with_spin_orbit_eV": 4.77, "gap_type_with_spin_orbit": "direct, or nearly so", "least_direct_gap_with_spin_orbit_eV": 4.77}, "ground_state": {"method": "r²SCAN+rVV10", "program": "dft", "energy_above_hull_meV_per_atom": 54, "band_gap_eV": 4.52, "band_gap_with_spin_orbit_eV": 4.3, "magnetic_order": "none"}, "notes_on_the_results": {"on_the_method": {"known_error": "In our tests on ten ionic halides to which it gave 4 to 6 eV, HSE06 was 1.1 to 2.6 eV narrower than the measured band gap."}}, "run_times": {"this_property": ["HSE06 single point with band energies, 2 runs (13 atoms): 10 s (6 k-points, bands at 1 k-point) and 26 s (8 k-points, bands at 3 k-points) on 16 vCPUs.", "HSE06+SOC single point with band energies (13 atoms, 6 k-points, bands at 1 k-point): 71 s on 32 vCPUs (Intel Xeon).", "Together these used 47 vCPU-minutes."]}}